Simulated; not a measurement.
{"formula": "CsBiMo2O8", "space_group": "P-3", "property": "refractive index and optical absorption", "method": {"name": "r²SCAN by independent particles, moved to HSE06's gap, without excitons, local fields, phonons or spin–orbit coupling", "program": "dft", "known_error": "In our tests on 54 crystals with direct gaps over 1.2 eV, it missed the refractive index measured below the gap by 3% on average, while Abbe numbers were about a quarter too high, and absorption near the edge was often only half the measured."}, "notes": ["The onsets share the error of HSE06's gap. In our tests on 35 oxides of early transition metals to which it gave over 4 eV, HSE06's gap was always wider than the measured one, mostly an edge of absorption, by 1.0 eV on average.", "Coordinates of k are in the reciprocal axes of the conventional cell.", "The remaining notes are on the crystal's structure and ground state.", "With spin–orbit coupling a gap in r²SCAN is usually too narrow, so it needn't be nearer the real one than the gap without."], "caution": "Some of these results are doubtful; see the notes after them.", "values": {"refractive_index_at_long_wavelengths": 1.87, "electronic_permittivity": 3.51, "refractive_index_at_589_nm": 1.93, "birefringence_at_long_wavelengths": 0.006, "birefringence_at_589_nm": 0.002, "abbe_number": 23, "onset_of_direct_absorption_at_1_per_μm_eV": 4.79, "onset_above_band_gap_eV": 0.07, "onset_of_direct_absorption_at_10_per_μm_eV": 4.79, "direct_absorption_at_589_nm_per_μm": 0, "efficiency_of_an_ideal_solar_cell_0.5_μm_thick_by_direct_absorption_percent": 0.0}, "structure": {"cell": {"a": 6.028, "c": 8.326}, "sites": [["Cs", "1a", 0, 0, 0], ["Bi", "1b", 0, 0, 0.5], ["Mo", "2d", "1/3", "2/3", 0.2584], ["O", "2d", "1/3", "2/3", 0.0518], ["O", "6g", 0.1354, 0.3454, 0.3261]], "relaxed_in": "r²SCAN", "starting_structure": "a calculated one from the Alexandria database"}, "ground_state": {"method": "r²SCAN", "program": "dft", "energy_above_hull_meV_per_atom": 29, "magnetic_order": "none"}, "notes_on_the_results": {"notes": ["Every transition is moved up by 0.81 eV, which makes the least direct gap 4.79 eV, as in HSE06. The band gap in HSE06 is 4.73 eV, and without phonons nothing is absorbed between the two.", "The transition across r²SCAN's least direct gap, at a point near k = (0.67, −0.33, 0.42), is allowed: its Kane energy 2|p|²/m is 2.64 eV, as a mean over polarisations (4.0 across c and 0.00 along c). That is summed over the 2 transitions within about 0.03 eV of the lowest.", "The polarisations' onsets lie close together: their spread, from where one reaches 1 per μm to where all do, is 0.03 eV.", "Up to 12 eV, the mean ε₂, smoothed by 0.1 eV, has 5 peaks, of which the lowest in energy and the most prominent are 4.4 at 4.9 eV, 6.5 at 6.1 eV, 4.7 at 8.7 eV and 3.3 at 9.9 eV.", "Spin–orbit coupling, which is left out, narrows the least direct gap by 0.65 eV, and may move the onsets by as much.", "The remaining notes are on the crystal's structure and ground state.", "The crystal lies 29 meV per atom above another structure of this formula, one from the Materials Project in space group Pccm.", "Without spin–orbit coupling, a wide gap in r²SCAN of an oxide of Bi is typically within about 10% of the measured edge of absorption."]}, "run_times": {"this_property": ["HSE06 single point with band energies (12 atoms, 18 k-points, bands at 4 k-points): 22 s on 16 vCPUs (Intel Xeon).", "r²SCAN single point with independent-particle optics (12 atoms, 81 k-points, 110 bands, k·p interpolation between the k-points): 69 s on 4 vCPUs (Intel Xeon).", "r²SCAN single point with independent-particle optics (12 atoms, 81 k-points, 1 k-point for the optics, 36 empty bands): 22 s on 4 vCPUs (Intel Xeon).", "Together these used 12 vCPU-minutes."]}}